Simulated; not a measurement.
{"series": "Guests making the same hops into vacancies of amorphous Ta₄N, in which only the guest changes", "guest": "Cu", "host": "amorphous Ta₄N", "what": "One Cu atom on a site of Ta, hopping into a vacancy of that site's element beside it. A real glass needn't diffuse by vacancies, which can close up, above all when it's warm.", "method": "Plane-wave PAW DFT in our DFT code, in neutral cells at the host's own lattice, with a Gaussian smearing of 0.1 eV and no vibrational terms. r²SCAN relaxed the atoms to about 0.025 eV/Å, and ran climbing-image elastic bands to 0.06, at the one k-point (¼, ¼, ¼) and without the program's default test that a top has only one unstable direction. Its energies are single points with a search for lower electronic states, on a shifted 2×2×2 mesh, with a smooth cutoff centred on 510 eV, and are extrapolated to no smearing. PBEsol and RPBE have the same structures, scaled to the host's volume in that functional, with no relaxation or search of their own, so a very low barrier can come out negative. They start from r²SCAN's state, or for a foreign guest from V to Ni afresh, with a moment on it.", "search": "The learned potential PET-MAD-S 1.6 tried 24 random vacancies, each with up to three of its nearest like atoms. 21 stayed open at both ends of a hop with a barrier, and each took its easiest such hop. r²SCAN ran 12 of them for the host's own atom, and these are among those that it confirmed. So they aren't a fair sample of all its sites, and probably favour that atom over a guest. A guest starts from that atom's band. The potential also relaxed three bowed paths for it, and r²SCAN ran the lowest that went another way, if that was about as low. Other neighbours' hops, and the vacancy's way back round the guest, weren't tried.", "definitions": "The substitution energy is that of exchanging a host atom for the guest, with both elements as reservoirs. It and the binding count from any lower state to which the host relaxed once its atom was put back (host_settled_by_eV). A vacancy's formation energy is against its own element too. The binding is positive where the guest makes the vacancy cheaper to form. The barrier is the path's top over its start. The activation over the host's own atom is the guest's barrier, less that atom's on the same hop and less the binding. An element's reference is its crystal, relaxed in each functional: face-centred cubic Cu; body-centred cubic Ta. A rate is (kT/h) exp(−barrier/kT), with that prefactor assumed, for a guest that is already at the start. It ignores the hop back, and so is no rate of diffusion. Neighbours lie within 0.45 Å of the sum of the two covalent radii. Charges and volumes are Bader's, and are null where the program warned of unstable basins at or beside the guest, and for Be, whose charges proved erratic. Moments are Hirshfeld's, and in a host that is otherwise no magnet a small one on the cell alone may be an artefact. atoms_near lists those within 3.6 Å of the guest, by their x, y and z from it in Å. band is at the one k-point, and gives each image's distance of the guest from its start in Å, and its energy in eV. Of the other bands, an unfinished one was usually stopped as too high, so its top is no saddle, and one to no well ends under 0.05 eV below its top. band's_warnings are the program's own codes. estimated_change_at_a_relaxed_volume_eV comes from the pressures and the bulk modulus, and isn't included in any value.", "lab_check": "This sort of host hasn't been checked. In metallic glasses, changes between guests in the main method's mean activation over the host's own atom missed those in measured activation energies of diffusion by 105% of their size.", "known_errors": "Sites differ, and one guest's barriers in one host scatter by a median 60% of their mean. A missed path leaves a barrier too high. Twice as many bowed paths from another seed moved 48 barriers by a mean of 0.000 eV (0.0% of their mean size). Going from the one k-point to the mesh moved 1309 barriers of voids and vacancies by a mean of 0.05 eV (5% of their mean size), and a 3×3×3 mesh then moved 16 voids' barriers by a mean of 0.02 eV (1% of their mean size). VASP's r²SCAN, on the same structures, differed from 23 barriers by a mean of 0.005 eV (0.5% of their mean size). The test of a top's order left 13 voids' barriers unchanged, 12 of them in metallic glasses. Three more, in trial cells of nitrides, gave no comparison, as the repeat found a lower start. No larger cell was tried.", "the_host": {"cells": "3 periodic cells with no surface, chosen from four or five for a low energy and no strong Bragg peak, though so small a cell can be partly ordered or demixed. Learned potentials quenched them from the melt (NEP89, under 1 GPa, at about 200 K/ps; PET-MAD-S 1.6 at about 300 K/ps), with springs to keep hot anions from pairing. The learned PET-MAD-S 1.6 annealed each briefly and kept whichever of 650 or more local disturbances, swaps of unlike atoms among them, lowered it, and r²SCAN relaxed it to about zero stress. Such a glass can still settle further, and a deposited film can be more porous, less pure or crystalline.", "atoms_in_a_cell": {"N": 20, "Ta": 80}, "in_r²SCAN_without_spin": {"density_g_cm3": 15.5, "one_cell's_rough_bulk_modulus_GPa": 220, "states_at_the_Fermi_level_per_eV_and_atom": 0.56, "mean_Bader_charges_e": {"N": -1.79, "Ta": 0.45}}}, "over_the_hops": {"on_Ta_sites": {"substitution_energy_eV": {"count": 4, "mean": {"r²SCAN": 1.04, "PBEsol": 1.04, "RPBE": 0.93}, "r²SCAN's_range": [0.62, 1.7], "r²SCAN's_standard_error": 0.23, "methods'_agreement_beyond_0.05_eV": {"on_each_member's_sign": {"agree": 4, "disagree": 0}, "on_each_pair's_order": {"agree": 6, "disagree": 0}}}, "binding_to_the_vacancy_eV": {"count": 3, "mean": {"r²SCAN": 0.01, "PBEsol": 0.0, "RPBE": 0.01}, "r²SCAN's_range": [-0.76, 0.66], "r²SCAN's_standard_error": 0.41, "methods'_agreement_beyond_0.05_eV": {"on_each_member's_sign": {"agree": 3, "disagree": 0}, "on_each_pair's_order": {"agree": 3, "disagree": 0}}}, "barrier_eV": {"count": 4, "mean": {"r²SCAN": 0.56, "PBEsol": 0.54, "RPBE": 0.53}, "r²SCAN's_range": [0.09, 0.93], "r²SCAN's_standard_error": 0.18, "methods'_agreement_beyond_0.05_eV": {"on_each_member's_sign": {"agree": 4, "disagree": 0}, "on_each_pair's_order": {"agree": 6, "disagree": 0}}}, "activation_over_the_host's_own_atom_eV": {"count": 3, "mean": {"r²SCAN": -0.21, "PBEsol": -0.16, "RPBE": -0.23}, "r²SCAN's_range": [-0.56, 0.13], "r²SCAN's_standard_error": 0.2, "methods'_agreement_beyond_0.05_eV": {"on_each_member's_sign": {"agree": 3, "disagree": 0}, "on_each_pair's_order": {"agree": 3, "disagree": 0}}}}}, "hops": [{"hop": 1, "cell": 1, "between_sites_of": "Ta", "barrier_eV": {"r²SCAN": 0.93, "PBEsol": 0.88, "RPBE": 1.0}, "end_over_start_eV": {"r²SCAN": 0.15, "PBEsol": 0.1, "RPBE": 0.2}, "substitution_energy_eV": {"r²SCAN": 1.7, "PBEsol": 1.68, "RPBE": 1.47}, "binding_to_the_vacancy_eV": {"r²SCAN": -0.76, "PBEsol": -0.75, "RPBE": -0.65}, "activation_over_the_host's_own_atom_eV": {"r²SCAN": 0.13, "PBEsol": 0.17, "RPBE": 0.14}, "barrier_of_the_host's_own_atom_eV": {"r²SCAN": 1.56, "PBEsol": 1.47, "RPBE": 1.51}, "vacancy's_formation_energy_with_no_guest_eV": {"r²SCAN": 3.41, "PBEsol": 3.53, "RPBE": 2.99}, "log10_of_the_hop's_rate_per_s": {"100 °C": {"r²SCAN": 0.3, "PBEsol": 1.0, "RPBE": -0.6, "spread": 1.6}, "400 °C": {"r²SCAN": 6.2, "PBEsol": 6.5, "RPBE": 5.7, "spread": 0.8}}, "in_r²SCAN": {"with_no_vacancy": {"distance_from_the_site_Å": 0.5, "neighbours": {"Ta": {"count": 10, "shortest_Å": 2.63, "mean_Å": 2.97}}, "charge_e": -0.58, "volume_Å³": 16.0, "moment_μB": 0.0}, "at_the_start": {"neighbours": {"Ta": {"count": 10, "shortest_Å": 2.69, "mean_Å": 3.01}}, "charge_e": -0.48, "volume_Å³": 16.6, "moment_μB": 0.0, "atoms_near": "N -2.03 1.07 -1.19; Ta 1.81 -1.99 -0.14; Ta -0.68 1.44 2.21; Ta 1.17 2.46 0.26; Ta -0.14 -1.74 2.12; Ta 2.53 0.22 1.67; N -0.44 -0.84 -2.90; Ta -3.02 0.34 0.50; Ta 2.67 0.76 -1.38; Ta -1.51 2.79 -0.18; Ta -1.68 -2.87 0.25; Ta -2.39 -0.53 -2.43; N 3.54 -0.67 -0.04"}, "at_the_top": {"neighbours": {"N": {"count": 3, "shortest_Å": 2.06, "mean_Å": 2.24}, "Ta": {"count": 7, "shortest_Å": 2.68, "mean_Å": 3.02}}, "charge_e": 0.22, "volume_Å³": 14.5, "moment_μB": 0.0, "atoms_near": "N -1.98 -0.03 0.55; N -0.37 -1.87 -1.11; N 1.86 -0.06 -1.61; Ta 1.21 1.30 2.02; Ta -1.50 1.73 1.57; Ta 2.77 -0.34 0.33; Ta -2.38 -1.64 -0.73; Ta 1.67 -2.21 -1.46; Ta 2.36 2.00 -1.36; Ta 0.31 3.35 -0.42; N 0.20 3.12 1.68"}, "moving_most_across_the_top": "the guest", "at_the_end": {"neighbours": {"N": {"count": 1, "shortest_Å": 2.26, "mean_Å": 2.26}, "Ta": {"count": 9, "shortest_Å": 2.71, "mean_Å": 2.93}}, "charge_e": -0.32, "volume_Å³": 15.4, "moment_μB": 0.0}, "jump_Å": 3.61, "neighbours_left_behind": 8, "other_atoms_that_moved_over_1_Å": [], "band": [[0.0, 0.0], [0.4, 0.19], [0.8, 0.44], [1.3, 0.71], [1.7, 0.89], [2.0, 0.97], [2.5, 0.82], [3.0, 0.54], [3.3, 0.32], [3.6, 0.13]], "other_bands'_tops_eV": ["0.97"], "moved_with_spin": false, "rise_in_the_cell's_pressure_from_start_to_top_GPa": -0.08, "estimated_change_at_a_relaxed_volume_eV": {"barrier": 0.0}}}, {"hop": 2, "cell": 1, "between_sites_of": "Ta", "no_binding": "The guest's places with and without the vacancy are 1.4 Å apart, so the difference between two sites might count as binding.", "doubts": ["At the start, the guest lies over 1 Å from its place in the hop of the host's own atom."], "barrier_eV": {"r²SCAN": 0.09, "PBEsol": 0.07, "RPBE": 0.07}, "end_over_start_eV": {"r²SCAN": -0.19, "PBEsol": -0.16, "RPBE": -0.14}, "substitution_energy_eV": {"r²SCAN": 1.0, "PBEsol": 1.0, "RPBE": 0.89}, "barrier_of_the_host's_own_atom_eV": {"r²SCAN": 0.37, "PBEsol": 0.37, "RPBE": 0.33}, "vacancy's_formation_energy_with_no_guest_eV": {"r²SCAN": 1.6, "PBEsol": 1.64, "RPBE": 1.47}, "log10_of_the_hop's_rate_per_s": {"100 °C": {"r²SCAN": 11.6, "PBEsol": 12.0, "RPBE": 12.0, "spread": 0.4}, "400 °C": {"r²SCAN": 12.5, "PBEsol": 12.6, "RPBE": 12.7, "spread": 0.2}}, "in_r²SCAN": {"with_no_vacancy": {"distance_from_the_site_Å": 0.3, "neighbours": {"N": {"count": 1, "shortest_Å": 2.42, "mean_Å": 2.42}, "Ta": {"count": 10, "shortest_Å": 2.53, "mean_Å": 2.93}}, "charge_e": -0.55, "volume_Å³": 14.9, "moment_μB": 0.0}, "at_the_start": {"neighbours": {"Ta": {"count": 9, "shortest_Å": 2.71, "mean_Å": 2.99}}, "charge_e": -0.4, "volume_Å³": 17.1, "moment_μB": 0.0, "atoms_near": "Ta 2.19 -1.22 -1.02; N -2.35 0.64 -1.29; Ta 2.41 1.14 0.76; Ta 1.38 -1.21 2.14; Ta -0.69 -2.64 0.81; Ta -2.53 -1.32 -0.76; Ta 0.27 1.42 2.63; Ta 0.33 3.10 0.29; Ta -0.42 -2.07 -2.40; N -0.01 2.63 -1.86; Ta 1.87 1.89 -2.18"}, "at_the_top": {"neighbours": {"Ta": {"count": 9, "shortest_Å": 2.58, "mean_Å": 2.98}}, "charge_e": -0.38, "volume_Å³": 17.0, "moment_μB": 0.0, "atoms_near": "Ta 0.96 1.40 1.94; Ta 2.01 -1.31 1.36; Ta -0.08 -2.76 0.02; N -1.72 0.51 -2.15; Ta -1.87 -1.45 -1.63; Ta -0.40 -1.63 2.62; Ta -2.93 0.99 -0.46; Ta 2.99 1.03 -0.06; Ta 0.95 3.01 -0.48; Ta -2.11 0.94 2.31; Ta 2.68 -1.31 -1.83"}, "moving_most_across_the_top": "the guest", "at_the_end": {"neighbours": {"Ta": {"count": 8, "shortest_Å": 2.63, "mean_Å": 2.75}}, "charge_e": -0.79, "volume_Å³": 17.3, "moment_μB": 0.0}, "jump_Å": 1.88, "neighbours_left_behind": 5, "other_atoms_that_moved_over_1_Å": [], "band": [[0.0, 0.0], [0.4, 0.02], [0.8, 0.07], [1.0, 0.1], [1.4, 0.03], [1.7, -0.14], [1.9, -0.22]], "moved_with_spin": false, "rise_in_the_cell's_pressure_from_start_to_top_GPa": 0.09, "estimated_change_at_a_relaxed_volume_eV": {"barrier": 0.01}}}, {"hop": 3, "cell": 2, "between_sites_of": "Ta", "barrier_eV": {"r²SCAN": 0.66, "PBEsol": 0.71, "RPBE": 0.55}, "end_over_start_eV": {"r²SCAN": -0.35, "PBEsol": -0.27, "RPBE": -0.26}, "substitution_energy_eV": {"r²SCAN": 0.86, "PBEsol": 0.89, "RPBE": 0.73}, "binding_to_the_vacancy_eV": {"r²SCAN": 0.66, "PBEsol": 0.61, "RPBE": 0.57}, "activation_over_the_host's_own_atom_eV": {"r²SCAN": -0.56, "PBEsol": -0.46, "RPBE": -0.54}, "barrier_of_the_host's_own_atom_eV": {"r²SCAN": 0.56, "PBEsol": 0.56, "RPBE": 0.53}, "vacancy's_formation_energy_with_no_guest_eV": {"PBEsol": 4.45, "RPBE": 4.03}, "log10_of_the_hop's_rate_per_s": {"100 °C": {"r²SCAN": 3.9, "PBEsol": 3.3, "RPBE": 5.4, "spread": 2.1}, "400 °C": {"r²SCAN": 8.2, "PBEsol": 7.9, "RPBE": 9.0, "spread": 1.1}}, "in_r²SCAN": {"with_no_vacancy": {"distance_from_the_site_Å": 0.4, "neighbours": {"Ta": {"count": 11, "shortest_Å": 2.55, "mean_Å": 2.97}}, "charge_e": -0.69, "volume_Å³": 16.2, "moment_μB": 0.0}, "at_the_start": {"neighbours": {"N": {"count": 1, "shortest_Å": 2.14, "mean_Å": 2.14}, "Ta": {"count": 8, "shortest_Å": 2.59, "mean_Å": 2.87}}, "charge_e": -0.52, "volume_Å³": 17.0, "moment_μB": 0.0, "atoms_near": "N 1.88 0.18 1.01; Ta -1.77 0.29 -1.87; Ta 0.83 -0.75 2.50; Ta 0.63 1.73 -2.09; Ta -1.10 1.35 2.22; Ta 2.70 0.20 -0.87; Ta -2.11 -1.24 1.61; N -0.15 2.73 1.06; Ta -0.17 -2.93 0.16; Ta -1.55 2.88 -0.50"}, "at_the_top": {"neighbours": {"Ta": {"count": 6, "shortest_Å": 2.57, "mean_Å": 2.83}}, "charge_e": -0.44, "volume_Å³": 17.9, "moment_μB": 0.0, "atoms_near": "Ta -2.04 1.20 -0.98; Ta -0.36 -2.24 1.27; Ta 2.53 1.00 0.08; N 0.80 -2.47 -0.89; Ta 0.37 2.62 -1.04; N 1.86 1.05 1.97; Ta 2.46 -1.79 0.16; Ta 0.64 0.01 3.16; Ta -2.92 -1.90 0.01; Ta -2.31 -0.46 2.64; Ta -2.11 -0.92 -2.76"}, "moving_most_across_the_top": "the guest", "at_the_end": {"neighbours": {"N": {"count": 2, "shortest_Å": 2.25, "mean_Å": 2.25}, "Ta": {"count": 12, "shortest_Å": 2.84, "mean_Å": 3.08}}, "charge_e": -0.26, "volume_Å³": 15.6, "moment_μB": 0.0}, "jump_Å": 2.85, "neighbours_left_behind": 5, "other_atoms_that_moved_over_1_Å": [], "band": [[0.0, 0.0], [0.3, 0.13], [0.8, 0.46], [1.3, 0.66], [1.8, 0.41], [2.2, -0.02], [2.5, -0.27], [2.9, -0.37]], "moved_with_spin": false, "rise_in_the_cell's_pressure_from_start_to_top_GPa": 0.27, "estimated_change_at_a_relaxed_volume_eV": {"barrier": 0.01}}}, {"hop": 4, "cell": 3, "between_sites_of": "Ta", "barrier_eV": {"r²SCAN": 0.54, "PBEsol": 0.49, "RPBE": 0.48}, "end_over_start_eV": {"r²SCAN": -1.07, "PBEsol": -1.11, "RPBE": -1.1}, "substitution_energy_eV": {"r²SCAN": 0.62, "PBEsol": 0.57, "RPBE": 0.61}, "binding_to_the_vacancy_eV": {"r²SCAN": 0.13, "PBEsol": 0.13, "RPBE": 0.11}, "activation_over_the_host's_own_atom_eV": {"r²SCAN": -0.22, "PBEsol": -0.2, "RPBE": -0.27}, "barrier_of_the_host's_own_atom_eV": {"r²SCAN": 0.63, "PBEsol": 0.56, "RPBE": 0.64}, "vacancy's_formation_energy_with_no_guest_eV": {"r²SCAN": 2.87, "PBEsol": 2.98, "RPBE": 2.57}, "log10_of_the_hop's_rate_per_s": {"100 °C": {"r²SCAN": 5.6, "PBEsol": 6.3, "RPBE": 6.4, "spread": 0.8}, "400 °C": {"r²SCAN": 9.1, "PBEsol": 9.5, "RPBE": 9.5, "spread": 0.4}}, "in_r²SCAN": {"with_no_vacancy": {"distance_from_the_site_Å": 0.4, "neighbours": {"N": {"count": 2, "shortest_Å": 1.96, "mean_Å": 2.09}, "Ta": {"count": 9, "shortest_Å": 2.55, "mean_Å": 2.78}}, "charge_e": -0.54, "volume_Å³": 13.2, "moment_μB": 0.0}, "at_the_start": {"neighbours": {"N": {"count": 2, "shortest_Å": 1.95, "mean_Å": 2.03}, "Ta": {"count": 8, "shortest_Å": 2.53, "mean_Å": 2.75}}, "charge_e": -0.42, "volume_Å³": 13.7, "moment_μB": 0.0, "atoms_near": "N 1.78 0.50 -0.64; N -0.82 -1.59 1.13; Ta 1.43 1.89 0.89; Ta -2.52 -0.33 0.38; Ta -1.33 0.28 -2.21; Ta 1.52 -1.23 -1.78; Ta -0.67 -0.08 2.66; Ta -1.01 -2.47 -0.82; Ta -1.37 2.49 -0.09; Ta 1.08 2.06 -2.25; N -2.51 0.86 2.14; N -1.04 2.48 -2.18; N 0.83 3.40 -0.54"}, "at_the_top": {"neighbours": {"N": {"count": 2, "shortest_Å": 2.06, "mean_Å": 2.07}, "Ta": {"count": 5, "shortest_Å": 2.59, "mean_Å": 2.68}}, "charge_e": -0.04, "volume_Å³": 15.0, "moment_μB": 0.0, "atoms_near": "N 0.65 1.35 -1.41; N -1.87 -0.76 0.54; Ta 0.49 -0.40 -2.52; Ta -0.13 -2.37 1.08; Ta 0.34 2.59 0.20; Ta -1.59 0.81 1.98; Ta -1.95 -1.68 -1.38; N 1.95 -2.16 1.12; Ta 2.58 -2.02 -1.25; Ta -3.50 0.41 -0.23; N -0.27 0.41 3.54"}, "moving_most_across_the_top": "the guest", "at_the_end": {"neighbours": {"N": {"count": 1, "shortest_Å": 2.1, "mean_Å": 2.1}, "Ta": {"count": 10, "shortest_Å": 2.74, "mean_Å": 3.04}}, "charge_e": -0.28, "volume_Å³": 16.3, "moment_μB": 0.0}, "jump_Å": 3.41, "neighbours_left_behind": 9, "other_atoms_that_moved_over_1_Å": [], "band": [[0.0, 0.0], [0.2, 0.07], [0.8, 0.3], [1.4, 0.52], [1.9, 0.32], [2.3, -0.18], [2.9, -0.84], [3.4, -1.09]], "moved_with_spin": false, "rise_in_the_cell's_pressure_from_start_to_top_GPa": -0.42, "estimated_change_at_a_relaxed_volume_eV": {"barrier": -0.03}}}], "run_times": ["r²SCAN relaxations and elastic bands in our DFT code, for a hop into a vacancy, 3 runs (99 atoms): 32 to 48 s each on one H100.", "searches for lower electronic states, and single points in r²SCAN, PBEsol and RPBE, in our DFT code, 14 runs (99 to 100 atoms): 49 to 171 s each on one H200.", "a search for paths on the learned potential PET-MAD-S 1.6, 4 runs (99 atoms): 315 to 493 s each on 4 vCPUs (AMD EPYC, Intel Xeon).", "r²SCAN relaxations and elastic bands in our DFT code, for a hop into a vacancy, 5 runs (99 atoms): 34 to 51 s each on one H200.", "r²SCAN relaxations in our DFT code, of a guest on the host's site, 4 runs (100 atoms): 13 to 18 s each on one H200.", "r²SCAN relaxation of an element's crystal in our DFT code, 2 runs (1 atoms): 9 to 11 s each on 8 vCPUs (AMD EPYC).", "PBEsol relaxation of an element's crystal in our DFT code, 2 runs (1 atoms): 7 to 8 s each on 8 vCPUs (AMD EPYC).", "RPBE relaxation of an element's crystal in our DFT code, 2 runs (1 atoms): 8 to 9 s each on 8 vCPUs (AMD EPYC).", "searches for lower electronic states, and single points in r²SCAN, PBEsol and RPBE, in our DFT code (100 atoms): 65 s on one H100."]}